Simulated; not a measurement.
{"formula": "YN", "space_group": "Fm-3m", "property": "relaxed structure and ground state", "method": {"name": "PBEsol", "program": "VASP 6.6.1", "in_general": "The crystal is relaxed with density functional theory in VASP, a plane-wave PAW code, using PBEsol, a GGA functional, with spin. DFT starts from a learned potential's guess (PET-MAD or PET-OMat) where that lies near the starting structure, and from the starting structure too where the guess goes far. A few collinear magnetic orders are tried wherever a moment survives, and the relaxation keeps the starting symmetry unless such an order lowers it. All this is at 0 K, for perfectly ordered crystals, without zero-point energy, spin–orbit coupling, a Hubbard U or long-range dispersion forces. VASP gives the energies, forces and stresses, and our own optimiser moves the atoms and the cell, with the stress corrected for the finite cutoff."}, "values": {"volume_Å3_per_atom": 14.33, "density_g_per_cm3": 5.96, "formation_energy_eV_per_atom": -1.861, "band_gap_eV": 0.07, "least_direct_gap_eV": 0.45, "magnetic_order": "none"}, "structure": {"cell": {"a": 4.858}, "sites": [["Y", "4a", 0, 0, 0], ["N", "4b", 0.5, 0.5, 0.5]], "relaxed_in": "PBEsol", "starting_structure": "a measured one from the Crystallography Open Database", "before_relaxation": {"space_group": "Fm-3m", "cell": {"a": 4.894}, "sites": [["Y", "4a", 0, 0, 0], ["N", "4b", 0.5, 0.5, 0.5]]}}, "measured": ["Measured at an unlisted temperature: a = 4.894 Å (High Temperatures-High Pressures 22, 453, 1990; COD 1538753). The relaxed volume is 2.2% smaller."], "notes_on_the_results": {"notes": ["Relaxed YN: space group Fm-3m, 2 atoms in the primitive cell, 14.33 Å³ per atom, 5.96 g/cm³", "Neighbours: Y has 6 N at 2.43 Å and 12 Y at 3.43 Å [YN₆ octahedron]. N has 6 Y at 2.43 Å.", "Formation energy: −1.861 eV per atom, from hcp Y (space group P6_3/mmc) and N₂ molecules.", "Magnetism: no moments. No lower state came from starting with parallel spins.", "Band gap (PBEsol): 0.07 eV, indirect, from Γ to X. The least direct gap is 0.45 eV, at X."]}, "run_times": {"this_calculation": ["VASP, PBEsol single point, 4 runs (2 atoms): from 6 s (12×12×12 k-mesh) to 11 s (11×11×11 k-mesh, spin-polarised, light settings) on 16 vCPUs, summing to 34 s.", "The learned potential PET-OMat, finite-difference Hessian to precondition DFT's relaxation, 2 runs (2 atoms): 8 to 9 s each on 4 vCPUs (AMD EPYC).", "VASP, PBEsol relaxation, 2 runs (2 atoms, 3 steps): 14 s (7×7×7 k-mesh) and 27 s (16×16×16 k-mesh) on 16 vCPUs (AMD EPYC).", "VASP, PBEsol single point with band energies (2 atoms, 12×12×12 k-mesh, bands at 145 k-points): 11 s on 16 vCPUs (AMD EPYC).", "Together these used 24 vCPU-minutes."]}}